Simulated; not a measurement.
{"material": "Au(001) on ZrO₂(101) (tetragonal zirconia structure)", "family": "metal films on oxides and halides", "design": {"metal": "Au(001)", "substrate": "t-ZrO2(101)"}, "interface": "Au(001) on ZrO₂(101) (tetragonal zirconia structure)", "metal_structure": "fcc", "model": "A clean film on a clean face, at 0 K. It is strained to a common cell with at least six of its atoms to a layer, and never to a smaller one or a multiple of that, even where the two lattices match, so it usually meets the face at many different sites. The work of adhesion is the work to part them, or twice the metal's surface energy if that is less. The contact angle follows from it by the Young–Dupré equation.", "method": "r²SCAN+rVV10 with PAW at 450 eV, in the DFT code. The learned potential PET-MAD searched for the face's reconstruction and the film's placing, and DFT relaxed the lowest that it found, with the ceramic's lower half held and the film's outer layers rigid. There is no dipole correction. Each material's crystal and surface energy, and an insulator's band edges, were calculated once beforehand, and aren't among this design's timed runs.", "check_against_measurements": {"summary": "The work of adhesion was compared with published wetting, mostly read at second hand (Harding 1970, Ogino 1973, Li 1992, Gladkikh 2015, and others). Nearly all is of liquid drops, whose works were divided by 0.78, the median ratio of the liquids' measured tensions to the calculated surface energies. On 46 pairs, changes were 0.73 J/m² off, against 0.84 for predicting none, but changes of substrate alone were no better than predicting none, and Fe, Co and Ni on silica came out about 1 J/m² too low. So the least change is supported only for a change of metal. A single contact angle, fitted to all pairs, does better, at 0.60. Pairs that reacted in the laboratory were left out, though some are allowed here, such as Ti on MgO. The angle was not scored, and the height and the barrier are unchecked. Three pairs that were found later, on Y₂O₃ and BaTiO₃, were missed by 0.4 to 0.6 J/m², and leave those figures nearly as they are. Only 16 of the listed crystals were compared, so the rest are unchecked, as are films of Sb, Bi and compounds.", "properties": {"work of adhesion": {"bar": "missed, with an error in a change of 0.73 J/m² where at most 0.45 was allowed, and 73% of signs right where 80% were needed", "least_change_taken_as_resolved": "0.8 J/m²"}}, "failed": {"a work of adhesion's change between two substrates": "an error in a change of 0.68 J/m², against a bar of 0.45 and 0.60 for predicting no change"}}, "known_limit": "The work to part is the strained film's, while the metal's surface energy is the unstrained one. The contact angle, the cap on the work of adhesion and any interface energy therefore mix the two, and may be biased where the strain changes the film's area by over 5%, as it does in this cell. The size of that bias wasn't calculated.", "work_of_adhesion_J_per_m2": 0.8, "work_to_part_J_per_m2": 0.8, "work_to_part_before_sides_relax_J_per_m2": 0.91, "work_to_part_by_PET_MAD_J_per_m2": 0.38, "given_back_as_sides_relax_J_per_m2": {"film": 0.02, "ceramic": 0.09}, "contact_angle_degrees": 115, "metal_surface_energy_J_per_m2": 1.39, "ceramic_surface_energy_mean_of_both_faces_J_per_m2": 1.48, "first_layer_above_highest_ceramic_atom_angstrom": 2.08, "first_layer_to_nearest_ceramic_atom": {"Au–O": {"least_angstrom": 2.33, "mean_angstrom": 2.65, "film_atoms": 15, "film_atoms_near_the_least": 9, "near_means_within_angstrom": 0.35}, "Au–Zr": {"least_angstrom": 3.01, "mean_angstrom": 3.31, "film_atoms": 15, "film_atoms_near_the_least": 10, "near_means_within_angstrom": 0.35}}, "in_the_top_angstrom_of_a_cell_of_the_bare_face": "2 O and 2 Zr", "area_angstrom2": 136.3, "film_principal_strains": [0.0517, 0.0278], "angle_as_laid_between_film_shortest_in_plane_bond_and_face_shortest_repeat_degrees": 44.3, "k_mesh": [3, 3, 1], "electron_barrier_with_HSE06_edges_eV": 1.98, "ceramic_HSE06_gap_on_its_mesh_eV": 5.71, "barrier_range_over_the_middle_atoms_eV": 0.37, "barrier_definition": "The bulk's HSE06 conduction edge, lined up on the electrostatic potential at the slab's middle atoms, less the slab's r²SCAN+rVV10 Fermi level. The range is the span of those atoms' line-ups. That span is between single sites of a thin, relaxed slab, and isn't the mean's error. In 173 test designs the innermost atoms alone moved the mean by at most about 0.25 eV.", "bulk_HSE06_and_r2SCAN_edges_seconds_on_16_CPUs": 43, "structure_relaxed_by_PET_MAD": {"cell_angstrom": [[-6.321, 10.78, 0.0], [-6.321, -10.78, 0.0], [0.0, 0.0, 26.848]], "elements": ["O", "O", "O", "O", "O", "O", "O", "O", "O", "O", "O", "O", "Zr", "Zr", "Zr", "Zr", "Zr", "Zr", "Zr", "Zr", "Zr", "Zr", "Zr", "Zr", "O", "O", "O", "O", "O", "O", "O", "O", "O", "O", "O", "O", "O", "O", "O", "O", "O", "O", "O", "O", "O", "O", "O", "O", "Zr", "Zr", "Zr", "Zr", "Zr", "Zr", "Zr", "Zr", "Zr", "Zr", "Zr", "Zr", "O", "O", "O", "O", "O", "O", "O", "O", "O", "O", "O", "O", "O", "O", "O", "O", "O", "O", "O", "O", "O", "O", "O", "O", "Zr", "Zr", "Zr", "Zr", "Zr", "Zr", "Zr", "Zr", "Zr", "Zr", "Zr", "Zr", "O", "O", "O", "O", "O", "O", "O", "O", "O", "O", "O", "O", "Au", "Au", "Au", "Au", "Au", "Au", "Au", "Au", "Au", "Au", "Au", "Au", "Au", "Au", "Au", "Au", "Au", "Au", "Au", "Au", "Au", "Au", "Au", "Au", "Au", "Au", "Au", "Au", "Au", "Au", "Au", "Au", "Au", "Au", "Au", "Au", "Au", "Au", "Au", "Au", "Au", "Au", "Au", "Au", "Au", "Au", "Au", "Au", "Au", "Au", "Au", "Au", "Au", "Au", "Au", "Au", "Au", "Au", "Au", "Au"], "positions_angstrom": [[-7.342, -5.202, 5.5], [-7.342, -1.609, 5.5], [-7.342, -8.796, 5.5], [-7.342, 1.985, 5.5], [-7.342, 5.578, 5.5], [-1.021, -1.609, 5.5], [-4.515, 3.638, 5.751], [-4.515, 7.231, 5.751], [-4.515, 0.044, 5.751], [-10.836, 0.044, 5.751], [-4.515, -7.143, 5.751], [-4.515, -3.549, 5.751], [-5.489, 5.466, 6.36], [-5.489, 9.06, 6.36], [-5.489, 1.873, 6.36], [-5.489, -8.908, 6.36], [-5.489, -5.314, 6.36], [-5.489, -1.721, 6.36], [-2.247, 3.52, 6.455], [-8.568, -3.668, 6.455], [-2.247, -0.074, 6.455], [-8.568, -0.074, 6.455], [-8.568, 3.52, 6.455], [-2.247, -3.668, 6.455], [-9.403, -5.397, 7.049], [-9.403, -1.803, 7.049], [-3.082, 1.79, 7.049], [-9.403, 1.79, 7.049], [-9.403, 5.384, 7.049], [-3.082, -1.803, 7.049], [-6.687, -7.078, 7.276], [-6.687, -3.484, 7.276], [-0.366, 0.109, 7.276], [-6.687, 0.109, 7.276], [-6.687, 3.703, 7.276], [-6.687, 7.296, 7.276], [-5.256, 5.488, 8.438], [-11.578, -1.7, 8.438], [-5.256, 1.894, 8.438], [-5.256, -8.886, 8.438], [-5.256, -5.293, 8.438], [-5.256, -1.7, 8.438], [-2.499, 3.594, 8.737], [-8.82, -3.594, 8.737], [-2.499, 0.0, 8.737], [-8.82, -0.0, 8.737], [-8.82, 3.594, 8.737], [-2.499, -3.594, 8.737], [-3.353, 5.39, 9.327], [-9.674, -1.797, 9.327], [-3.353, 1.797, 9.327], [-9.674, 1.797, 9.327], [-3.353, -5.39, 9.327], [-3.353, -1.797, 9.327], [-6.514, -7.187, 9.327], [-6.514, -3.594, 9.327], [-0.192, -0.0, 9.327], [-6.514, -0.0, 9.327], [-6.514, 3.594, 9.327], [-6.514, 7.187, 9.327], [-7.375, -5.381, 9.962], [-7.368, -1.782, 9.977], [-7.386, -8.973, 9.95], [-7.375, 1.809, 9.981], [-7.376, 5.398, 9.976], [-7.38, 8.984, 9.965], [-4.61, 3.69, 10.216], [-4.632, 7.28, 10.218], [-4.619, 0.074, 10.21], [-10.969, 0.098, 10.239], [-4.64, -7.112, 10.237], [-4.642, -3.523, 10.24], [-9.492, -5.257, 11.425], [-9.5, -1.684, 11.378], [-3.191, 1.862, 11.414], [-9.493, 1.876, 11.383], [-3.175, -5.348, 11.388], [-3.186, -1.739, 11.407], [-6.858, -7.187, 11.677], [-6.871, -3.584, 11.71], [-0.568, 0.011, 11.672], [-6.754, 0.022, 11.68], [-6.743, 3.615, 11.668], [-6.789, 7.198, 11.687], [-7.614, -5.428, 12.287], [-7.646, -1.783, 12.27], [-1.315, 1.78, 12.288], [-7.634, 1.804, 12.238], [-7.642, 5.384, 12.25], [-1.314, -1.813, 12.28], [-4.455, 3.642, 12.267], [-4.457, 7.251, 12.279], [-4.458, 0.02, 12.263], [-10.728, 0.049, 12.298], [-4.405, -7.167, 12.296], [-4.432, -3.576, 12.299], [-5.348, 5.438, 12.903], [-5.378, 9.052, 12.805], [-5.346, 1.835, 12.911], [-5.367, -8.955, 12.784], [-5.362, -5.38, 12.792], [-5.363, -1.787, 12.872], [-2.618, 3.705, 13.209], [-8.98, -3.318, 13.278], [-2.633, 0.045, 13.234], [-8.846, 0.132, 13.175], [-8.829, 3.638, 13.163], [-2.57, -3.592, 13.183], [-11.867, 8.145, 15.392], [-9.719, 6.079, 15.429], [-7.555, 3.969, 15.393], [-11.908, 12.539, 15.358], [-13.801, 5.966, 15.365], [-11.814, 3.89, 15.44], [-9.764, 1.762, 15.484], [-13.852, 10.32, 15.388], [-16.007, 3.928, 15.376], [-13.8, 1.79, 15.412], [-11.844, -0.34, 15.438], [-9.721, -2.561, 15.353], [-9.696, 10.351, 15.36], [-13.823, -2.451, 15.394], [-11.899, -4.648, 15.379], [-11.76, 10.386, 17.278], [-9.684, 8.267, 17.3], [-7.587, 6.104, 17.348], [-5.44, 3.917, 17.276], [-13.924, 8.198, 17.334], [-11.771, 6.083, 17.351], [-9.658, 3.94, 17.325], [-7.58, 1.755, 17.334], [-16.006, 6.051, 17.287], [-13.932, 3.914, 17.37], [-11.783, 1.761, 17.396], [-9.66, -0.449, 17.299], [-16.028, 1.761, 17.281], [-13.935, -0.377, 17.364], [-11.738, -2.558, 17.316], [-11.783, 8.231, 19.298], [-9.676, 6.074, 19.298], [-7.569, 3.918, 19.298], [-11.783, 12.543, 19.298], [-13.89, 6.074, 19.298], [-11.783, 3.918, 19.298], [-9.676, 1.762, 19.298], [-13.89, 10.387, 19.298], [-15.997, 3.918, 19.298], [-13.89, 1.762, 19.298], [-11.783, -0.394, 19.298], [-9.676, -2.55, 19.298], [-9.676, 10.387, 19.298], [-13.89, -2.55, 19.298], [-11.783, -4.706, 19.298], [-11.783, 10.387, 21.348], [-9.676, 8.231, 21.348], [-7.569, 6.075, 21.348], [-5.462, 3.918, 21.348], [-13.89, 8.231, 21.348], [-11.783, 6.075, 21.348], [-9.676, 3.918, 21.348], [-7.569, 1.762, 21.348], [-15.997, 6.075, 21.348], [-13.89, 3.918, 21.348], [-11.783, 1.762, 21.348], [-9.676, -0.394, 21.348], [-15.997, 1.762, 21.348], [-13.89, -0.394, 21.348], [-11.783, -2.55, 21.348]]}, "structure_relaxed_by_DFT": {"cell_angstrom": [[-6.321, 10.78, 0.0], [-6.321, -10.78, 0.0], [0.0, 0.0, 26.848]], "elements": ["O", "O", "O", "O", "O", "O", "O", "O", "O", "O", "O", "O", "Zr", "Zr", "Zr", "Zr", "Zr", "Zr", "Zr", "Zr", "Zr", "Zr", "Zr", "Zr", "O", "O", "O", "O", "O", "O", "O", "O", "O", "O", "O", "O", "O", "O", "O", "O", "O", "O", "O", "O", "O", "O", "O", "O", "Zr", "Zr", "Zr", "Zr", "Zr", "Zr", "Zr", "Zr", "Zr", "Zr", "Zr", "Zr", "O", "O", "O", "O", "O", "O", "O", "O", "O", "O", "O", "O", "O", "O", "O", "O", "O", "O", "O", "O", "O", "O", "O", "O", "Zr", "Zr", "Zr", "Zr", "Zr", "Zr", "Zr", "Zr", "Zr", "Zr", "Zr", "Zr", "O", "O", "O", "O", "O", "O", "O", "O", "O", "O", "O", "O", "Au", "Au", "Au", "Au", "Au", "Au", "Au", "Au", "Au", "Au", "Au", "Au", "Au", "Au", "Au", "Au", "Au", "Au", "Au", "Au", "Au", "Au", "Au", "Au", "Au", "Au", "Au", "Au", "Au", "Au", "Au", "Au", "Au", "Au", "Au", "Au", "Au", "Au", "Au", "Au", "Au", "Au", "Au", "Au", "Au", "Au", "Au", "Au", "Au", "Au", "Au", "Au", "Au", "Au", "Au", "Au", "Au", "Au", "Au", "Au"], "positions_angstrom": [[-7.342, -5.202, 5.5], [-7.342, -1.609, 5.5], [-7.342, -8.796, 5.5], [-7.342, 1.985, 5.5], [-7.342, 5.578, 5.5], [-1.021, -1.609, 5.5], [-4.515, 3.638, 5.751], [-4.515, 7.231, 5.751], [-4.515, 0.044, 5.751], [-10.836, 0.044, 5.751], [-4.515, -7.143, 5.751], [-4.515, -3.549, 5.751], [-5.489, 5.466, 6.36], [-5.489, 9.06, 6.36], [-5.489, 1.873, 6.36], [-5.489, -8.908, 6.36], [-5.489, -5.314, 6.36], [-5.489, -1.721, 6.36], [-2.247, 3.52, 6.455], [-8.568, -3.668, 6.455], [-2.247, -0.074, 6.455], [-8.568, -0.074, 6.455], [-8.568, 3.52, 6.455], [-2.247, -3.668, 6.455], [-9.403, -5.397, 7.049], [-9.403, -1.803, 7.049], [-3.082, 1.79, 7.049], [-9.403, 1.79, 7.049], [-9.403, 5.384, 7.049], [-3.082, -1.803, 7.049], [-6.687, -7.078, 7.276], [-6.687, -3.484, 7.276], [-0.366, 0.109, 7.276], [-6.687, 0.109, 7.276], [-6.687, 3.703, 7.276], [-6.687, 7.296, 7.276], [-5.256, 5.488, 8.438], [-11.578, -1.7, 8.438], [-5.256, 1.894, 8.438], [-5.256, -8.886, 8.438], [-5.256, -5.293, 8.438], [-5.256, -1.7, 8.438], [-2.499, 3.594, 8.737], [-8.82, -3.594, 8.737], [-2.499, 0.0, 8.737], [-8.82, 0.0, 8.737], [-8.82, 3.594, 8.737], [-2.499, -3.594, 8.737], [-3.353, 5.39, 9.327], [-9.674, -1.797, 9.327], [-3.353, 1.797, 9.327], [-9.674, 1.797, 9.327], [-3.353, -5.39, 9.327], [-3.353, -1.797, 9.327], [-6.514, -7.187, 9.327], [-6.514, -3.594, 9.327], [-0.192, 0.0, 9.327], [-6.514, 0.0, 9.327], [-6.514, 3.594, 9.327], [-6.514, 7.187, 9.327], [-7.389, -5.38, 9.923], [-7.379, -1.781, 9.943], [-7.399, -8.972, 9.909], [-7.381, 1.811, 9.956], [-7.382, 5.4, 9.951], [-7.39, 8.993, 9.924], [-4.602, 3.674, 10.199], [-4.624, 7.274, 10.208], [-4.606, 0.044, 10.2], [-10.952, 0.083, 10.215], [-4.628, -7.129, 10.215], [-4.628, -3.543, 10.215], [-9.493, -5.277, 11.409], [-9.489, -1.686, 11.376], [-3.19, 1.839, 11.4], [-9.491, 1.858, 11.371], [-3.174, -5.378, 11.375], [-3.172, -1.802, 11.407], [-6.851, -7.184, 11.633], [-6.851, -3.587, 11.66], [-0.538, 0.022, 11.636], [-6.756, 0.017, 11.648], [-6.736, 3.617, 11.642], [-6.812, 7.216, 11.656], [-7.61, -5.427, 12.284], [-7.627, -1.8, 12.258], [-1.311, 1.801, 12.296], [-7.624, 1.81, 12.219], [-7.632, 5.409, 12.243], [-1.294, -1.761, 12.284], [-4.447, 3.646, 12.25], [-4.433, 7.262, 12.269], [-4.444, 0.011, 12.252], [-10.713, 0.059, 12.28], [-4.392, -7.17, 12.278], [-4.416, -3.596, 12.278], [-5.353, 5.449, 12.852], [-5.367, 9.054, 12.774], [-5.345, 1.825, 12.867], [-5.364, -8.951, 12.747], [-5.368, -5.391, 12.758], [-5.358, -1.8, 12.832], [-2.596, 3.678, 13.155], [-8.936, -3.347, 13.222], [-2.6, 0.002, 13.168], [-8.837, 0.157, 13.163], [-8.814, 3.603, 13.136], [-2.575, -3.7, 13.194], [-11.881, 8.154, 15.285], [-9.768, 6.082, 15.308], [-7.541, 3.985, 15.266], [-11.912, 12.531, 15.279], [-13.81, 5.971, 15.274], [-11.824, 3.887, 15.316], [-9.811, 1.762, 15.374], [-13.851, 10.294, 15.263], [-16.023, 3.947, 15.327], [-13.797, 1.779, 15.301], [-11.844, -0.347, 15.319], [-9.77, -2.52, 15.307], [-9.713, 10.35, 15.32], [-13.822, -2.438, 15.276], [-11.89, -4.63, 15.282], [-11.79, 10.389, 17.169], [-9.69, 8.243, 17.173], [-7.613, 6.098, 17.194], [-5.471, 3.918, 17.158], [-13.936, 8.204, 17.199], [-11.78, 6.083, 17.224], [-9.667, 3.942, 17.174], [-7.614, 1.759, 17.179], [-16.011, 6.071, 17.167], [-13.928, 3.912, 17.238], [-11.801, 1.763, 17.272], [-9.67, -0.414, 17.179], [-16.026, 1.764, 17.157], [-13.934, -0.379, 17.234], [-11.78, -2.558, 17.215], [-11.797, 8.231, 19.101], [-9.69, 6.075, 19.101], [-7.583, 3.919, 19.101], [-11.797, 12.543, 19.101], [-13.904, 6.075, 19.101], [-11.797, 3.919, 19.101], [-9.69, 1.762, 19.101], [-13.904, 10.387, 19.101], [-16.011, 3.919, 19.101], [-13.904, 1.762, 19.101], [-11.797, -0.394, 19.101], [-9.69, -2.55, 19.101], [-9.69, 10.387, 19.101], [-13.904, -2.55, 19.101], [-11.797, -4.706, 19.101], [-11.797, 10.387, 21.152], [-9.69, 8.231, 21.152], [-7.583, 6.075, 21.152], [-5.476, 3.919, 21.152], [-13.904, 8.231, 21.152], [-11.797, 6.075, 21.152], [-9.69, 3.919, 21.152], [-7.583, 1.763, 21.152], [-16.011, 6.075, 21.152], [-13.904, 3.919, 21.152], [-11.797, 1.763, 21.152], [-9.69, -0.394, 21.152], [-16.011, 1.763, 21.152], [-13.904, -0.394, 21.152], [-11.797, -2.55, 21.152]]}, "run_times": ["search of a film's placings with PET-MAD (168 atoms): 131 s on 16 vCPUs (AMD EPYC).", "r²SCAN+rVV10 relaxation of a slab, 5 runs (60 to 168 atoms): 108 to 756 s each on 16 vCPUs (AMD EPYC, Intel Xeon).", "r²SCAN+rVV10 levels of a slab (168 atoms): 248 s on 16 vCPUs (AMD EPYC)."]}